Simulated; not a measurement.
{"formula": "CuInW2O8", "space_group": "C2/c", "property": "point defect", "of": {"defect": "W vacancy"}, "method": {"name": "DD-RSH-CAM supercell at one k-point, with the atoms held where r²SCAN left them after a search in PBEsol, and corrected for its size", "program": "VASP 6.6.1, with our DFT code for the band gap and the permittivities, and pydefect 0.10.1 for the correction"}, "notes": ["Charges from +2 to −6 were calculated, in a supercell of 96 atoms whose images lie 9.9 Å apart. There, at one mean-value k-point, away from Γ, VASP relaxed 74 defect structures with PBEsol, and then, with r²SCAN, the best at each charge that the defect held. A relaxation stops, often at its first step in the second functional, once it is predicted to gain under 4 meV more in the first or 8 meV in the second, and that gain is counted. One that runs out of steps may have up to 50 meV left. The size correction (after Kumagai and Oba) uses a static permittivity of 14 to 22 by axis.", "The remaining notes are on the crystal's structure and ground state.", "r²SCAN puts Cu's and Ag's filled d levels too high, so such a compound's gap is typically 0.8 to 1.5 eV too narrow, and can close."], "caution": "Some of these results are doubtful; see the notes after them.", "values": {"stable_charges": null, "transition_levels": null}, "structure": {"cell": {"a": 9.583, "b": 11.667, "c": 4.97, "beta": 91.46}, "sites": [["Cu", "4e", 0, 0.1554, 0.25], ["In", "4e", 0, 0.6619, 0.25], ["W", "8f", 0.2412, 0.0883, 0.7474], ["O", "8f", 0.1187, 0.1877, 0.5963], ["O", "8f", 0.1292, 0.3178, 0.1024], ["O", "8f", 0.1454, 0.4474, 0.5618], ["O", "8f", 0.1419, 0.0502, 0.0563]], "relaxed_in": "r²SCAN", "starting_structure": "a measured one from the Crystallography Open Database"}, "ground_state": {"method": "r²SCAN", "program": "our DFT code", "energy_above_hull_meV_per_atom": 0, "magnetic_order": "none"}, "notes_on_the_results": {"notes": ["VASP then ran DD-RSH-CAM on six of the defect's structures and on the perfect cell, with the atoms held. Those are the states that were stable in r²SCAN or might become so, and the hybrid hasn't tested any other charge. The valence-band top is the perfect cell's highest level, moved by r²SCAN's step from its k-point to the true top, and the gap of 2.5 eV is DD-RSH-CAM's by our DFT code. These values leave out spin–orbit coupling, which hardly changes the ground state's gap. DD-RSH-CAM's share of exact exchange falls from 100% at short range to 13% at long range, which is the inverse of the crystal's electronic permittivity, and is half way between at 0.4 Å. Where a band edge is made of d levels whose shell isn't full, DD-RSH-CAM's gap can be far too wide: by 1 to 3 eV in the monoxides from MnO to NiO (Liu et al., 2020, J. Phys.: Condens. Matter 32, 015502). In our tests it is 0.7 eV too wide in TiO₂, whose shell is empty, and in LiCoO₂, whose cobalt has no moment, it is 6.5 eV where HSE06 gives 4.2. In our tests DD-RSH-CAM gives Cu₂O its measured gap, but makes those of CuCl, CuBr and CuI 0.5 to 0.8 eV too wide.", "Its levels in DD-RSH-CAM aren't settled, since not every run finished soundly.", "Counting from the valence-band top, the study from r²SCAN's energies, in HSE06's gap of 1.7 eV, has (0/−1) not settled; (−1/−2) not settled; (−2/−3) not settled; (−3/−4) not settled; (−4/−5) at 0.58 eV; (−5/−6) at 1.64 eV. That puts (−4/−5) 1.10 eV and (−5/−6) 0.04 eV below HSE06's conduction-band bottom. Not all of that study's levels are settled.", "These further numbers aren't settled. A state at a charge of −4 isn't counted, since some of the charge is in a band. If it is counted, then by DD-RSH-CAM's own states, at −3, −4, −5 and −6, (−5/−6) lies 1.32 eV inside the conduction band, and the charge is −4 throughout the gap. The energy of so spread an electron depends on the cell. At its one k-point, the perfect crystal's lowest empty level lies 0.00 eV above the conduction-band bottom, and the electron gains up to 0.23 eV by exchange with itself."], "on_the_method": {"known_error": "This sort of defect wasn't checked systematically, but donors' levels deeper than 0.1 eV were 0.4 eV from measured ones on average, and anion vacancies' 0.2 eV."}}, "run_times": {"this_property": ["Our DFT code, r²SCAN DFPT permittivity and Born charges with their ground state (24 atoms, 80 k-points, further k-points of its own for the field's response): 4.1 min on 16 vCPUs (AMD EPYC).", "Our DFT code, RPA@r²SCAN dielectric matrix at one q-point with its ground state (24 atoms, 2 k-points, 1,159 empty bands, 150 eV screening cutoff): 29 s on 16 vCPUs (AMD EPYC).", "Our DFT code, DD-RSH-CAM single point (24 atoms, 54 k-points): 3.2 min on 16 vCPUs (AMD EPYC).", "Our DFT code, DD-RSH-CAM's screened stand-in single point with band energies (24 atoms, 54 k-points, bands at 4 k-points): 5.0 min on 16 vCPUs (AMD EPYC).", "Our DFT code, r²SCAN single point (24 atoms, 36 k-points): 14 s on 4 vCPUs (AMD EPYC).", "Our DFT code, HSE06 single point with band energies (24 atoms, 54 k-points, bands at 4 k-points): 4.3 min on 16 vCPUs (AMD EPYC).", "Our DFT code, r²SCAN single point with band energies (24 atoms, 90 k-points, bands at 4 k-points): 10 s on 16 vCPUs (AMD EPYC).", "Our DFT code, r²SCAN DFPT Γ-point phonons, permittivity and Born charges with their ground state (24 atoms, 80 k-points, further k-points of its own for the field's response): 4.9 min on 16 vCPUs (AMD EPYC).", "pydefect, finite-size charge corrections, 86 runs: 2 to 4 s each on 4 vCPUs, summing to 3.3 min.", "Its runs, timed or not, include those on the perfect crystal, and the semilocal search for the defect's structures."]}}